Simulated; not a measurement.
{"formula": "Cs3Ca2USe6", "space_group": "C2/m", "property": "refractive index and optical absorption", "method": {"name": "r²SCAN+rVV10 by independent particles, moved to HSE06's gap, without excitons, local fields, phonons or spin–orbit coupling", "program": "dft", "known_error": "We have no test on magnets, and in our tests on 54 other crystals with direct gaps over 1.2 eV, it missed the refractive index measured below the gap by 3% on average."}, "notes": ["In a magnet one shift for all transitions is crude, and those within an ion's own shell, which colour many such crystals, are missing. With uranium, spin–orbit coupling could lower the edge by anything from almost nothing to about 1.2 eV, and no value from this spectrum is corrected for that. If p, d or f levels of uranium form a band edge, spin–orbit coupling mixes them, which can brighten a weak or forbidden transition, though not one that parity forbids. r²SCAN+rVV10 misplaces the f levels of uranium, so the transitions from or to them are unreliable.", "Spin–orbit coupling, which is left out, splits a partly filled f shell, and may change the gap and this spectrum markedly.", "The onsets share the error of HSE06's gap. We have no test on such magnets, and in our tests on four magnetic dioxides of actinides HSE06 missed the measured gap by 0.3 eV on average.", "The remaining notes are on the crystal's structure and ground state.", "A partly filled 5f shell has several states in r²SCAN, and a calculation can end in one that is up to 0.1 eV per atom above the lowest, with another gap and another ranking of the magnetic orders.", "The ground state's moments on uranium are the spins alone, without the orbital moments that spin–orbit coupling brings. The real moments on uranium, and their order, may be quite different, or they may vanish.", "r²SCAN puts the filled 5f levels of uranium too high and the empty ones too low, so the real gap may be much wider than r²SCAN's.", "With spin–orbit coupling a gap in r²SCAN+rVV10 is usually too narrow, so it needn't be nearer the real one than the gap without.", "r²SCAN+rVV10 can choose the wrong magnetic order, or give one to a crystal that really has none."], "caution": "The crystal's structure or ground state is in some doubt; see the notes after the results.", "values": {"refractive_index_at_long_wavelengths": 2.22, "electronic_permittivity": 4.91, "refractive_index_at_589_nm": 2.37, "refractive_index_at_589_nm_by_polarisation": {"perpendicular to the ab plane": 2.32, "at 6° from a": 2.4, "at 5° from b": 2.4}, "birefringence_at_long_wavelengths": 0.044, "birefringence_at_589_nm": 0.081, "abbe_number": null, "onset_of_direct_absorption_at_1_per_μm_eV": 2.77, "onset_above_band_gap_eV": 0.38, "onset_of_direct_absorption_at_10_per_μm_eV": 2.9, "direct_absorption_at_589_nm_per_μm": 0, "efficiency_of_an_ideal_solar_cell_0.5_μm_thick_by_direct_absorption_percent": 7.0}, "structure": {"cell": {"a": 7.398, "b": 12.795, "c": 8.629, "beta": 106.45}, "sites": [["Cs", "2a", 0, 0, 0], ["Cs", "4g", 0, 0.325, 0], ["Ca", "4h", 0, 0.1659, 0.5], ["U", "2d", 0, 0.5, 0.5], ["Se", "4i", 0.2518, 0, 0.69], ["Se", "8j", 0.2181, 0.3438, 0.6856]], "relaxed_in": "r²SCAN+rVV10", "starting_structure": "a calculated one from the Alexandria database"}, "ground_state": {"method": "r²SCAN+rVV10", "program": "dft", "energy_above_hull_meV_per_atom": 0, "magnetic_order": "antiferromagnetic"}, "notes_on_the_results": {"notes": ["Every transition is moved up by 0.98 eV, which makes the least direct gap 2.43 eV, as in HSE06. The band gap in HSE06 is 2.39 eV, and without phonons nothing is absorbed between the two.", "The transition across r²SCAN+rVV10's least direct gap is forbidden or nearly so: its Kane energy 2|p|²/m is under 0.01 eV. The first transition at that point whose mean Kane energy is 1 eV or more lies 2.57 eV higher.", "Direct absorption that is under 1 per μm, but can still matter in a thick piece, begins at the least direct gap of 2.43 eV.", "The polarisations' onsets lie close together: their spread, from where one reaches 1 per μm to where all do, is 0.07 eV.", "Up to 9 eV, the mean ε₂, smoothed by 0.1 eV, has peaks of 2.9 at 4.0 eV, 4.7 at 4.9 eV and 6.9 at 8.2 eV.", "The mean index rises by 0.1871 from 656 to 486 nm, for an Abbe number of 7.4, which doesn't count, since the crystal absorbs at or near those wavelengths.", "Sunlight (AM1.5G) offers 7.6 mA/cm² above the band gap of 2.39 eV, of which a film 500 nm thick on a mirror, with no reflection at its front, absorbs 3.6. With only the radiative loss of a perfect absorber with that gap, a film's efficiency would be 7.0%.", "The remaining notes are on the crystal's structure and ground state.", "The spins lie 7.4 Å or more apart and hardly couple, so they would be paramagnetic at all but the lowest temperatures.", "The ground state's band edges weren't searched for again with spin–orbit coupling, so its gap with that may be too wide."]}, "run_times": {"this_property": ["HSE06 single point with band energies, 2 runs (24 atoms, 12 k-points, bands at 7 k-points, spin-polarised): 22 to 31 min each on 32 vCPUs (Intel Xeon).", "PBEsol+U single point, 2 runs (24 atoms, 4 k-points, spin-polarised): 35 s to 12 min each on 4 vCPUs (Intel Xeon).", "PBEsol+U search for the lowest filling of the orbitals (24 atoms, 4 k-points, spin-polarised, light settings): 8.3 min on 4 vCPUs (Intel Xeon).", "r²SCAN+rVV10 single point with independent-particle optics, 2 runs (24 atoms, 48 k-points, spin-polarised): 3.2 min (1 k-point for the optics, 83 empty bands) and 88 min (179 empty bands, k·p interpolation between the k-points) on 16 vCPUs (Intel Xeon).", "Together these used 54 vCPU-hours."]}}